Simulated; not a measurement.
{"formula": "Cd3Mn2Te5", "space_group": "I-4m2", "property": "refractive index and optical absorption", "method": {"name": "r²SCAN+rVV10 by independent particles, moved to HSE06's gap, without excitons, local fields, phonons or spin–orbit coupling", "program": "dft", "known_error": "We have no test on magnets, and in our tests on 54 other crystals with direct gaps over 1.2 eV, it missed the refractive index measured below the gap by 3% on average."}, "notes": ["In a magnet one shift for all transitions is crude, and those within an ion's own shell, which colour many such crystals, are missing.", "The onsets share the error of HSE06's gap. In our tests on eight chalcogenides of divalent manganese, HSE06 missed the measured gap by 0.3 eV on average, and was about 1 eV too narrow in the one oxide.", "The remaining notes are on the crystal's structure and ground state.", "Without a U, the gap in r²SCAN+rVV10 of a compound with moments on an open d shell can be several times too narrow.", "With spin–orbit coupling a gap in r²SCAN+rVV10 is usually too narrow, so it needn't be nearer the real one than the gap without.", "r²SCAN+rVV10 can choose the wrong magnetic order, or give one to a crystal that really has none."], "caution": "Some of these results are doubtful; see the notes after them.", "structure": {"cell": {"a": 4.543, "c": 32.017}, "sites": [["Cd", "2a", 0, 0, 0], ["Cd", "4e", 0, 0, 0.1981], ["Mn", "4e", 0, 0, 0.401], ["Te", "2c", 0, 0.5, 0.25], ["Te", "4f", 0, 0.5, 0.0522], ["Te", "4f", 0, 0.5, 0.6459]], "relaxed_in": "r²SCAN+rVV10", "starting_structure": "a calculated one, made by putting other elements into a structure from the Materials Project or the Crystallography Open Database and relaxing it with the learned potential PET-OMat"}, "values": {"refractive_index_at_long_wavelengths": 2.63, "electronic_permittivity": 6.9, "refractive_index_at_589_nm": 2.96, "refractive_index_at_589_nm_by_polarisation": {"across c": 2.96, "along c": 2.97}, "birefringence_at_long_wavelengths": 0.002, "birefringence_at_589_nm": 0.004, "abbe_number": null, "onset_of_direct_absorption_at_1_per_μm_eV": 2.3, "onset_above_band_gap_eV": 0.03, "onset_of_direct_absorption_at_10_per_μm_eV": 2.93, "direct_absorption_at_589_nm_per_μm": 0, "efficiency_of_an_ideal_solar_cell_0.5_μm_thick_by_direct_absorption_percent": 16.1}, "ground_state": {"method": "r²SCAN+rVV10", "program": "dft", "energy_above_hull_meV_per_atom": 12, "magnetic_order": "antiferromagnetic"}, "notes_on_the_results": {"notes": ["Every transition is moved up by 0.45 eV, which makes the least direct gap 2.27 eV, as in HSE06. That is also its band gap.", "The transition across r²SCAN+rVV10's least direct gap is allowed: its Kane energy 2|p|²/m is 7.41 eV, as a mean over polarisations (7.4 across c and 7.5 along c). That is summed over the 3 transitions within about 0.03 eV of the lowest.", "The polarisations' onsets lie close together: their spread, from where one reaches 1 per μm to where all do, is 0.03 eV.", "Up to 9 eV, the mean ε₂, smoothed by 0.1 eV, has peaks of 10 at 4.2 eV and 8.9 at 5.8 eV.", "The mean index rises by 0.3364 from 656 to 486 nm, for an Abbe number of 5.8, which doesn't count, since the crystal absorbs at or near those wavelengths.", "Sunlight (AM1.5G) offers 9.4 mA/cm² above the band gap of 2.27 eV, of which a film 500 nm thick on a mirror, with no reflection at its front, absorbs 8.9. With only the radiative loss of a perfect absorber with that gap, a film's efficiency would be 16.1%.", "Spin–orbit coupling, which is left out, narrows the band gap by an estimated 0.20 eV, and may move the onsets by as much. The absorption at 589 nm could then be much stronger.", "The remaining notes are on the crystal's structure and ground state.", "The ground state's band edges weren't searched for again with spin–orbit coupling, so its gap with that may be too wide."]}, "run_times": {"this_property": ["HSE06 single point with band energies (20 atoms, 20 k-points, bands at 7 k-points, spin-polarised): 90 s on 32 vCPUs (AMD EPYC).", "PBEsol+U single point (20 atoms, 9 k-points, spin-polarised): 31 s on 4 vCPUs (Intel Xeon).", "HSE06 single point (20 atoms, 20 k-points, spin-polarised): 55 s on 32 vCPUs (Intel Xeon).", "r²SCAN+rVV10 single point with independent-particle optics (20 atoms, 60 k-points, 30-point k-mesh for the optics, 304 bands, k·p interpolation between the k-points, spin-polarised): 88 s on 16 vCPUs (AMD EPYC).", "r²SCAN+rVV10 single point with independent-particle optics (20 atoms, 60 k-points, 1 k-point for the optics, 60 empty bands, spin-polarised): 50 s on 16 vCPUs (AMD EPYC).", "Together these used 1.9 vCPU-hours."]}}